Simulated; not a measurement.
{"series": "Knocking Hf, kicked with one shared ligand, off hydroxylated monoclinic HfO₂(-111), with 2.3 terminal OH and 2.3 bridging OH per nm², along the normal, after a modification (OH replaced by Cl)", "what_changes": "the coverage, and with it the site", "about": "These values are gathered from the members' own records, and the series may have further members that aren't given here. A pair of members is compared in the methods that have both. The methods disagree on it if two put it in opposite orders, each by more than any stated margin, and it's otherwise too close to tell if one is within that margin. Signs are counted likewise. A percentage is null where the mean size is within the margin. Agreement between methods doesn't show that they're right.", "quantities": [{"quantity": "the least kick that takes it off, in eV", "methods_and_checks": ["Molecular dynamics in r²SCAN in VASP, on few k-points, with each threshold found to within 3%. Where surfaces are compared, each has one site, chosen for its few bonds to the host, and beside a foreign atom if any is. It needn't be the easiest site. A group's atoms all get the same velocity, and the threshold for a recoil of just one of them could be quite different. A sample was searched again in other functionals. Three thresholds in r²SCAN were checked against electron-beam damage. A threshold's largest part is the energy to free an atom, which was checked by 24 elements' cohesive energies, without zero-point or spin–orbit terms. In r²SCAN those are a mean of 0.36 eV (6%) off, and the differences between elements 0.51 eV (25%), of which 94% have the right sign. The three thresholds meet the marks that were set beforehand, and those differences miss theirs, of 20%. Neither check has a surface of this sort, so it's unchecked."], "members": [{"member": "1 in the cell, or 0.8 per nm²: HfCl from atom 105, with 8 bonds to Hf and O", "note": "HfClO(OH) leaves. Its own record lists doubts.", "r²SCAN": 20.7}, {"member": "4 in the cell, or 3.1 per nm²: HfCl from atom 107, with 7 bonds to Cl, Hf and O", "note": "HfCl₂ leaves. After a weaker kick it comes back while moving fast sideways, and might then bounce off. Its own record lists doubts.", "r²SCAN": 24.3}]}, {"quantity": "the frozen removal energy, in eV", "methods_and_checks": ["In VASP, on few k-points. The energy to take the kicked atoms far away with every atom frozen, theirs and the slab's, as single points on the r²SCAN structure. The slab and the free atoms are each neutral, and each the lowest that a few starting spins led to. The other methods start from r²SCAN's electronic states, and only rVV10 has long-range dispersion. Nothing relaxes, so it's more than a desorption energy. It can't be measured."], "members": [{"member": "1 in the cell, or 0.8 per nm²: HfCl from atom 105, with 8 bonds to Hf and O", "note": "Its own record lists doubts.", "r²SCAN": 24.11, "r²SCAN+rVV10": 24.59, "PBEsol": 23.85, "RPBE": 21.18, "HSE06": 24.29}, {"member": "4 in the cell, or 3.1 per nm²: HfCl from atom 107, with 7 bonds to Cl, Hf and O", "note": "Its own record lists doubts.", "r²SCAN": 21.35, "r²SCAN+rVV10": 21.84, "PBEsol": 21.06, "RPBE": 18.58, "HSE06": 21.39}], "agreement": {"margin": 0.1, "all methods": {"on_each_member's_sign": {"agree": 2, "disagree": 0}, "on_each_pair's_order": {"agree": 1, "disagree": 0}}, "r²SCAN+rVV10 against r²SCAN": {"on_each_member's_sign": {"agree": 2, "disagree": 0}, "on_each_pair's_order": {"agree": 1, "disagree": 0}, "mean_difference": 0.485, "mean_absolute_difference_as_percent_of_the_mean_size": 2.1, "mean_absolute_difference_in_changes_between_members_as_percent_of_their_mean_size": 0.4}, "PBEsol against r²SCAN": {"on_each_member's_sign": {"agree": 2, "disagree": 0}, "on_each_pair's_order": {"agree": 1, "disagree": 0}, "mean_difference": -0.275, "mean_absolute_difference_as_percent_of_the_mean_size": 1.2, "mean_absolute_difference_in_changes_between_members_as_percent_of_their_mean_size": 1.1}, "RPBE against r²SCAN": {"on_each_member's_sign": {"agree": 2, "disagree": 0}, "on_each_pair's_order": {"agree": 1, "disagree": 0}, "mean_difference": -2.85, "mean_absolute_difference_as_percent_of_the_mean_size": 12.5, "mean_absolute_difference_in_changes_between_members_as_percent_of_their_mean_size": 5.8}, "HSE06 against r²SCAN": {"on_each_member's_sign": {"agree": 2, "disagree": 0}, "on_each_pair's_order": {"agree": 1, "disagree": 0}, "mean_difference": 0.11, "mean_absolute_difference_as_percent_of_the_mean_size": 0.5, "mean_absolute_difference_in_changes_between_members_as_percent_of_their_mean_size": 5.1}}}]}